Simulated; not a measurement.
{"series": "adsorption of a growth species, as the reaction changes (crystal: AlAs; face: (110); cover: none)", "what_changes": "the reaction", "about": "These values are gathered from the members' own records, and the series may have further members that aren't given here. A pair of members is compared in the methods that have both. The methods disagree on it if two put it in opposite orders, each by more than any stated margin, and it's otherwise too close to tell if one is within that margin. Signs are counted likewise. A percentage is null where the mean size is within the margin. Agreement between methods doesn't show that they're right.", "quantities": [{"quantity": "the adsorption energy, in eV", "methods_and_checks": ["Plane-wave PAW DFT on slabs in the DFT code, with no zero-point terms. A learned potential proposed the structures, r²SCAN+rVV10 converged them, and any other method is a single point on those. This sort of step hasn't been checked against measurements. Where 17 of our saddles' energies from the gas were set against experiments, mostly for small molecules on silicon and metals, r²SCAN+rVV10 was off by 0.38 eV on average (70% of their mean size), and too low in 16. On the same structures the error was 0.30 eV (55%) in rev-vdW-DF2, 0.28 eV (51%) in RPBE. RPBE has no dispersion term, so can put a state that dispersion binds, as it does a large adsorbed molecule, far too high. The methods' agreement is therefore also counted without it."], "members": [{"member": "As₂(g) → As₂*", "r²SCAN+rVV10": -1.49, "HSE06-D3(BJ)": -1.83, "rev-vdW-DF2": -1.37, "RPBE": -0.74, "ωB97M-V": -1.11}, {"member": "GaCH₃(g) → GaCH₃*", "r²SCAN+rVV10": -1.95, "HSE06-D3(BJ)": -2.0, "rev-vdW-DF2": -1.67, "RPBE": -1.22, "ωB97M-V": -1.66}], "agreement": {"margin": 0.03, "all methods but RPBE": {"on_each_member's_sign": {"agree": 2, "disagree": 0}, "on_each_pair's_order": {"agree": 1, "disagree": 0}}, "all methods": {"on_each_member's_sign": {"agree": 2, "disagree": 0}, "on_each_pair's_order": {"agree": 1, "disagree": 0}}, "HSE06-D3(BJ) against r²SCAN+rVV10": {"on_each_member's_sign": {"agree": 2, "disagree": 0}, "on_each_pair's_order": {"agree": 1, "disagree": 0}, "mean_difference": -0.195, "mean_absolute_difference_as_percent_of_the_mean_size": 11.3, "mean_absolute_difference_in_changes_between_members_as_percent_of_their_mean_size": 63.0}, "rev-vdW-DF2 against r²SCAN+rVV10": {"on_each_member's_sign": {"agree": 2, "disagree": 0}, "on_each_pair's_order": {"agree": 1, "disagree": 0}, "mean_difference": 0.2, "mean_absolute_difference_as_percent_of_the_mean_size": 11.6, "mean_absolute_difference_in_changes_between_members_as_percent_of_their_mean_size": 34.8}, "ωB97M-V against r²SCAN+rVV10": {"on_each_member's_sign": {"agree": 2, "disagree": 0}, "on_each_pair's_order": {"agree": 1, "disagree": 0}, "mean_difference": 0.335, "mean_absolute_difference_as_percent_of_the_mean_size": 19.5, "mean_absolute_difference_in_changes_between_members_as_percent_of_their_mean_size": 19.6}, "RPBE against r²SCAN+rVV10": {"on_each_member's_sign": {"agree": 2, "disagree": 0}, "on_each_pair's_order": {"agree": 1, "disagree": 0}, "mean_difference": 0.74, "mean_absolute_difference_as_percent_of_the_mean_size": 43.0, "mean_absolute_difference_in_changes_between_members_as_percent_of_their_mean_size": 4.3}}}]}